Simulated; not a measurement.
{"material": "YIn₃ on Ge(001)", "family": "metallic compounds on silicon and germanium", "design": {"semiconductor": "Ge", "face": "(001)", "contact": "YIn3"}, "name": "YIn₃ on Ge(001)", "semiconductor": "Ge", "semiconductor_face": "(001)", "contact": "YIn3", "contact_structure": "relaxed from COD 1539399", "contact_space_group": "Pm-3m", "spin": "none, so any magnetic order is left out", "terminating_element": null, "segregated_element": null, "method": "Periodic cells of alternating semiconductor and contact, each with two interfaces and its own orientation of the contact, which takes the strain. The learned potential PET-MAD chose each cell's endings and arrangement. Our DFT code then relaxed all but the semiconductor's middle in r²SCAN (PAW, 480 eV). A barrier joins r²SCAN's Fermi level to the bulk's HSE06 band edges through the electrostatic potential in that middle, with spin–orbit coupling in the valence edge. It and the interface energy are means of the cell's two interfaces. The interface energy is against the bulk semiconductor and the strained contact, whose strain energy is the learned potential's, at the chemical potentials given, which are in the middle of any range that is left free, and against the pure element for any added atoms. That with no reservoir has each cell at the potentials that favour it least, of those that the two crystals allow. A relaxation has settled once its forces are under 0.12 eV/Å and the next step promises under 0.03 eV, or once they are under 0.35 eV/Å and two steps have gained under 0.03 eV.", "check_against_measurements": {"summary": "This method failed its comparison with measurements on such contacts. Against published barriers of 12 compound contacts on Si and Ge, half of them sputtered nitrides and most with one reading, it was 0.30 eV off (root mean square). The difference between two contacts was 0.36 eV off, which is worse than the 0.26 eV of predicting none, and had the right sign in only 7 of 18 pairs that differ by 0.2 eV or more. Three of the nitrides, including the worst miss, had an amorphous layer at the interface, which the calculation lacks, but it fails without them too. SiGe and interface energies are unchecked. So these values are this method's, and aren't known to be a real contact's.", "properties": {}}, "known_limit": "In the comparison with measurements, six of the seven contacts on Ge whose electron barriers were calculated under 0.35 eV measure 0.49 to 0.60 eV. So a low calculated electron barrier on Ge, or a high one for holes, is probably not a real contact's.", "notes": ["every interface is clean and at 0 K; the search lets the outer 3 to 4 Å of each crystal mix, which for a reactive metal can take up most or all of the contact, as that may be only 11 Å thick", "the search is short and can miss the lowest arrangement, and the barriers have no image lowering or band bending", "the k-mesh is shifted to leave out the zone's centre, so states at a band's very edge aren't sampled; a negative barrier means that the Fermi level lies in the band, and its size is rough", "VASP supplied the band edges' small steps from the k-mesh to the true extrema, and the spin–orbit shift"], "caution": "Some of these results are doubtful; see the notes after them.", "electron_barrier_eV": 0.24, "hole_barrier_eV": 0.41, "hse06_band_gap_eV": 0.65, "interface_energy_J_per_m2": 0.52, "interface_energy_with_no_reservoir_J_per_m2": 1.15, "values_are": "means over the cells", "cells_without_a_result": 0, "barrier_standard_error_eV": 0.1, "barrier_standard_error_is": "from the 0.14 eV by which such a contact's cells usually scatter", "chemical_potentials_against_the_elements_eV": {"Ge": 0.0, "Y": -1.08, "In": -0.36}, "cells": [{"contact_face": "(100)", "contact_strains_percent": [-2.7, -2.7], "area_angstrom2": 80.5, "formula": "Ge80In40Y20", "electron_barrier_eV": 0.2, "hole_barrier_eV": 0.45, "interface_energy_J_per_m2": 0.54, "k_mesh": [4, 4, 1], "largest_force_eV_per_angstrom": 0.057, "relaxation_settled": true, "thickest_mixed_layer_angstrom": 0.6, "contact_atoms": 60, "contact_atoms_over_3.6_angstrom_from_the_semiconductors": 40, "structure_from_the_learned_potential": {"lattice_angstrom": [[4.013, 8.027, 0.0], [-8.027, 4.013, 0.0], [0.011, -1.989, 40.732]], "species": ["In", "In", "In", "In", "In", "In", "In", "In", "In", "Y", "In", "Y", "Y", "Y", "In", "In", "Ge", "Ge", "Ge", "Ge", "Ge", "Y", "Y", "Ge", "Ge", "Ge", "Ge", "Ge", "Ge", "Ge", "Ge", "Ge", "Ge", "Ge", "Ge", "Ge", "Ge", "Ge", "Ge", "Ge", "Ge", "Ge", "Ge", "Ge", "Ge", "Ge", "Ge", "Ge", "Ge", "Ge", "Ge", "Ge", "Ge", "Ge", "Ge", "Ge", "Ge", "Ge", "Ge", "Ge", "Ge", "Ge", "Ge", "Ge", "Ge", "Ge", "Ge", "Ge", "Ge", "Ge", "Ge", "Ge", "Ge", "Ge", "Ge", "Ge", "Ge", "Ge", "Ge", "Ge", "Ge", "Ge", "Ge", "Ge", "Ge", "Ge", "Ge", "Ge", "Ge", "Ge", "Ge", "Ge", "Ge", "Y", "Y", "Ge", "Ge", "Ge", "Ge", "Ge", "In", "In", "Y", "Y", "Y", "Y", "In", "In", "In", "In", "In", "In", "In", "In", "In", "In", "Y", "Y", "Y", "Y", "In", "In", "In", "In", "In", "In", "In", "In", "In", "In", "In", "In", "Y", "Y", "Y", "Y", "In", "In", "In", "In"], "cartesian_positions_angstrom": [[-2.031, 5.99, -14.971], [3.97, 8.002, -14.95], [-3.024, 9.006, -14.922], [-5.088, 5.019, -14.909], [-1.054, 2.982, -14.904], [-0.031, 10.003, -14.898], [0.991, 6.975, -14.881], [1.961, 4.0, -14.808], [-3.118, 3.866, -12.633], [-3.888, 6.909, -12.585], [-0.975, 8.125, -12.612], [-2.167, 11.109, -12.581], [2.11, 8.904, -12.542], [-0.209, 5.085, -12.516], [0.976, 2.124, -12.492], [-5.046, 9.87, -12.466], [1.119, 6.06, -10.203], [-5.081, 5.946, -10.186], [-2.155, 6.037, -10.136], [-1.193, 9.875, -10.105], [-2.78, 2.182, -10.088], [-3.993, 10.078, -9.484], [0.032, 1.96, -9.474], [-5.997, 8.032, -8.807], [1.82, 8.039, -8.727], [-5.792, 3.982, -8.701], [-2.109, 4.104, -8.571], [-1.898, 7.954, -8.572], [4.025, 8.028, -7.198], [0.03, 4.016, -7.194], [-4.018, 8.045, -7.175], [0.012, 8.002, -7.054], [-3.999, 4.028, -7.026], [0.001, 10.024, -5.659], [-4.017, 6.065, -5.684], [-4.006, 10.047, -5.713], [-0.004, 2.009, -5.722], [0.008, 5.981, -5.687], [2.007, 6.02, -4.257], [-2.007, 2.007, -4.257], [-2.007, 6.02, -4.257], [-2.007, 10.033, -4.257], [-6.02, 6.02, -4.257], [2.007, 8.027, -2.838], [-2.007, 4.013, -2.838], [-2.007, 8.027, -2.838], [-6.02, 4.013, -2.838], [-6.02, 8.027, -2.838], [-4.013, 8.027, -1.419], [0.0, 0.0, -1.419], [0.0, 4.013, -1.419], [0.0, 8.027, -1.419], [-4.013, 4.013, -1.419], [-4.013, 10.033, 0.0], [0.0, 2.007, 0.0], [0.0, 6.02, 0.0], [0.0, 10.033, 0.0], [-4.013, 6.02, 0.0], [-2.007, 6.02, 1.419], [-2.007, 10.033, 1.419], [-6.02, 6.02, 1.419], [2.007, 6.02, 1.419], [-2.007, 2.007, 1.419], [-2.007, 8.027, 2.838], [-6.02, 4.013, 2.838], [-6.02, 8.027, 2.838], [2.007, 8.027, 2.838], [-2.007, 4.013, 2.838], [0.0, 4.013, 4.257], [0.0, 8.027, 4.257], [-4.013, 4.013, 4.257], [-4.013, 8.027, 4.257], [0.0, 0.0, 4.257], [-0.016, 6.024, 5.692], [0.007, 10.03, 5.69], [-4.019, 6.015, 5.68], [-4.018, 10.033, 5.687], [-0.001, 2.01, 5.676], [-6.026, 6.008, 7.082], [1.992, 6.054, 7.111], [-2.001, 9.989, 7.11], [-1.995, 2.015, 7.142], [-2.026, 6.012, 7.15], [1.999, 4.021, 8.46], [-6.023, 3.983, 8.472], [1.995, 8.036, 8.598], [-2.003, 8.02, 8.611], [-2.011, 4.01, 8.631], [-4.134, 8.1, 9.998], [-3.916, 11.944, 9.999], [0.206, 3.975, 10.141], [-4.218, 4.017, 10.142], [0.002, 8.015, 10.205], [-1.999, 2.029, 10.912], [-1.995, 5.974, 10.916], [-4.803, 6.172, 11.514], [0.798, 1.824, 11.534], [-4.13, 10.027, 11.568], [-0.895, 10.048, 11.606], [0.927, 5.953, 11.607], [-3.042, 1.863, 13.899], [-1.025, 6.152, 13.921], [-2.205, 9.115, 13.953], [-3.906, 4.912, 13.989], [-0.16, 3.101, 13.995], [2.131, 6.922, 14.001], [-6.992, 4.124, 14.046], [-5.119, 7.895, 14.054], [-0.034, 8.025, 16.239], [-5.021, 2.975, 16.312], [-6.049, 6.006, 16.326], [0.94, 5.032, 16.328], [-3.058, 7.017, 16.335], [-1.015, 0.995, 16.341], [-2.036, 4.007, 16.38], [-4.037, 10.022, 16.397], [-0.012, 3.005, 18.713], [-4.057, 5.0, 18.712], [1.95, 7.022, 18.697], [-2.005, 9.012, 18.699], [-1.046, 6.005, 18.725], [-5.034, 8.025, 18.714], [-3.029, 2.006, 18.719], [-7.064, 3.995, 18.721], [0.975, 5.009, 21.078], [-3.043, 7.017, 21.078], [-1.037, 0.997, 21.08], [-5.045, 3.002, 21.08], [-2.034, 4.005, 21.086], [-6.046, 6.011, 21.084], [-0.027, 8.019, 21.078], [-4.041, 10.025, 21.076], [0.006, 2.993, 23.459], [-4.068, 5.017, 23.462], [1.964, 7.008, 23.445], [-2.016, 9.027, 23.445], [-1.041, 6.002, 23.436], [-5.033, 8.028, 23.442], [-3.024, 2.007, 23.45], [-7.064, 3.999, 23.434]]}, "structure_relaxed_in_r2scan": {"lattice_angstrom": [[4.013, 8.027, 0.0], [-8.027, 4.013, 0.0], [0.036, -2.015, 40.723]], "species": ["In", "In", "In", "In", "In", "In", "In", "In", "In", "Y", "In", "Y", "Y", "Y", "In", "In", "Ge", "Ge", "Ge", "Ge", "Ge", "Y", "Y", "Ge", "Ge", "Ge", "Ge", "Ge", "Ge", "Ge", "Ge", "Ge", "Ge", "Ge", "Ge", "Ge", "Ge", "Ge", "Ge", "Ge", "Ge", "Ge", "Ge", "Ge", "Ge", "Ge", "Ge", "Ge", "Ge", "Ge", "Ge", "Ge", "Ge", "Ge", "Ge", "Ge", "Ge", "Ge", "Ge", "Ge", "Ge", "Ge", "Ge", "Ge", "Ge", "Ge", "Ge", "Ge", "Ge", "Ge", "Ge", "Ge", "Ge", "Ge", "Ge", "Ge", "Ge", "Ge", "Ge", "Ge", "Ge", "Ge", "Ge", "Ge", "Ge", "Ge", "Ge", "Ge", "Ge", "Ge", "Ge", "Ge", "Ge", "Y", "Y", "Ge", "Ge", "Ge", "Ge", "Ge", "In", "In", "Y", "Y", "Y", "Y", "In", "In", "In", "In", "In", "In", "In", "In", "In", "In", "Y", "Y", "Y", "Y", "In", "In", "In", "In", "In", "In", "In", "In", "In", "In", "In", "In", "Y", "Y", "Y", "Y", "In", "In", "In", "In"], "cartesian_positions_angstrom": [[-2.074, 6.0, -14.948], [3.925, 8.014, -14.964], [-3.054, 9.005, -14.947], [-5.103, 5.026, -14.934], [-1.1, 3.029, -14.924], [-0.062, 10.025, -14.937], [0.937, 6.996, -14.897], [1.931, 4.042, -14.836], [-3.166, 3.874, -12.62], [-3.956, 6.908, -12.596], [-1.034, 8.141, -12.637], [-2.193, 11.105, -12.64], [2.047, 8.958, -12.606], [-0.257, 5.128, -12.486], [0.937, 2.145, -12.606], [-5.091, 9.885, -12.479], [1.184, 5.888, -10.105], [-5.05, 6.027, -10.057], [-2.319, 6.031, -10.107], [-1.154, 9.932, -10.125], [-2.747, 2.09, -10.039], [-3.956, 10.092, -9.56], [0.084, 1.956, -9.612], [-5.965, 8.011, -8.633], [1.926, 7.995, -8.72], [-5.861, 3.99, -8.691], [-2.122, 4.066, -8.576], [-1.873, 7.975, -8.603], [4.031, 8.041, -7.135], [0.001, 4.012, -7.159], [-3.947, 8.065, -7.131], [0.066, 8.003, -7.091], [-4.037, 4.008, -7.043], [0.002, 10.014, -5.663], [-4.012, 6.042, -5.686], [-4.002, 10.055, -5.674], [-0.01, 2.019, -5.687], [0.006, 6.008, -5.686], [2.007, 6.02, -4.257], [-2.007, 2.007, -4.257], [-2.007, 6.02, -4.257], [-2.007, 10.033, -4.257], [-6.02, 6.02, -4.257], [2.007, 8.027, -2.838], [-2.007, 4.013, -2.838], [-2.007, 8.027, -2.838], [-6.02, 4.013, -2.838], [-6.02, 8.027, -2.838], [-4.013, 8.027, -1.419], [0.0, 0.0, -1.419], [0.0, 4.013, -1.419], [0.0, 8.027, -1.419], [-4.013, 4.013, -1.419], [-4.013, 10.033, 0.0], [0.0, 2.007, 0.0], [0.0, 6.02, 0.0], [0.0, 10.033, 0.0], [-4.013, 6.02, 0.0], [-2.007, 6.02, 1.419], [-2.007, 10.033, 1.419], [-6.02, 6.02, 1.419], [2.007, 6.02, 1.419], [-2.007, 2.007, 1.419], [-2.007, 8.027, 2.838], [-6.02, 4.013, 2.838], [-6.02, 8.027, 2.838], [2.007, 8.027, 2.838], [-2.007, 4.013, 2.838], [0.0, 4.013, 4.257], [0.0, 8.027, 4.257], [-4.013, 4.013, 4.257], [-4.013, 8.027, 4.257], [0.0, 0.0, 4.257], [0.003, 6.03, 5.689], [0.004, 10.026, 5.682], [-4.024, 6.018, 5.668], [-4.011, 10.032, 5.688], [0.019, 2.004, 5.665], [-6.015, 5.997, 7.087], [2.01, 6.035, 7.117], [-1.996, 10.01, 7.11], [-1.981, 2.022, 7.086], [-2.026, 6.024, 7.101], [1.98, 4.001, 8.474], [-5.952, 3.982, 8.505], [2.076, 8.061, 8.551], [-2.01, 8.012, 8.58], [-1.984, 4.021, 8.551], [-4.127, 8.063, 10.002], [-3.874, 11.975, 10.021], [0.157, 3.978, 10.126], [-4.092, 3.97, 10.13], [0.055, 8.001, 10.049], [-1.943, 2.049, 10.98], [-1.917, 5.952, 11.032], [-4.747, 6.082, 11.464], [0.86, 1.883, 11.548], [-4.309, 10.032, 11.53], [-0.817, 9.897, 11.516], [0.977, 6.026, 11.485], [-3.071, 1.864, 13.9], [-1.049, 6.166, 14.022], [-2.247, 9.146, 13.908], [-3.951, 4.951, 14.04], [-0.17, 3.085, 14.053], [2.088, 6.91, 14.017], [-7.029, 4.131, 14.062], [-5.152, 7.889, 14.046], [-0.052, 8.056, 16.258], [-5.059, 2.983, 16.321], [-6.06, 6.015, 16.361], [0.94, 5.027, 16.355], [-3.082, 7.045, 16.351], [-1.023, 0.98, 16.366], [-2.069, 3.999, 16.388], [-4.058, 10.013, 16.373], [-0.037, 3.008, 18.726], [-4.064, 5.01, 18.726], [1.952, 7.021, 18.71], [-2.043, 9.025, 18.715], [-1.067, 6.014, 18.717], [-5.061, 8.031, 18.731], [-3.045, 2.008, 18.737], [-7.067, 3.997, 18.72], [0.961, 5.011, 21.071], [-3.056, 7.021, 21.074], [-1.05, 1.001, 21.074], [-5.059, 3.004, 21.076], [-2.044, 4.015, 21.086], [-6.066, 6.003, 21.08], [-0.044, 8.01, 21.068], [-4.05, 10.034, 21.061], [-0.031, 3.001, 23.432], [-4.063, 5.01, 23.436], [1.962, 7.013, 23.421], [-2.038, 9.024, 23.422], [-1.041, 6.0, 23.427], [-5.046, 8.024, 23.41], [-3.048, 2.007, 23.417], [-7.081, 4.003, 23.432]]}}, {"contact_face": "(110)", "contact_strains_percent": [6.5, 0.4], "area_angstrom2": 96.6, "formula": "Ge90In39Y19", "electron_barrier_eV": 0.28, "hole_barrier_eV": 0.37, "interface_energy_J_per_m2": 0.5, "rough_electron_barriers_at_the_semiconductors_upper_and_lower_faces_from_the_field_in_its_middle_eV": [0.34, 0.22], "k_mesh": [4, 2, 1], "largest_force_eV_per_angstrom": 0.046, "relaxation_settled": true, "thickest_mixed_layer_angstrom": 0.0, "contact_atoms": 58, "contact_atoms_over_3.6_angstrom_from_the_semiconductors": 42, "structure_from_the_learned_potential": {"lattice_angstrom": [[8.027, 0.0, 0.0], [0.0, 12.04, 0.0], [3.017, -2.221, 37.202]], "species": ["Y", "In", "In", "In", "Y", "Y", "In", "In", "In", "In", "In", "In", "In", "Y", "In", "In", "Y", "Y", "Y", "Y", "Ge", "Ge", "Ge", "Ge", "Ge", "Ge", "Ge", "Ge", "Ge", "Ge", "Ge", "Ge", "Ge", "Ge", "Ge", "Ge", "Ge", "Ge", "Ge", "Ge", "Ge", "Ge", "Ge", "Ge", "Ge", "Ge", "Ge", "Ge", "Ge", "Ge", "Ge", "Ge", "Ge", "Ge", "Ge", "Ge", "Ge", "Ge", "Ge", "Ge", "Ge", "Ge", "Ge", "Ge", "Ge", "Ge", "Ge", "Ge", "Ge", "Ge", "Ge", "Ge", "Ge", "Ge", "Ge", "Ge", "Ge", "Ge", "Ge", "Ge", "Ge", "Ge", "Ge", "Ge", "Ge", "Ge", "Ge", "Ge", "Ge", "Ge", "Ge", "Ge", "Ge", "Ge", "Ge", "Ge", "Ge", "Ge", "Ge", "Ge", "Ge", "Ge", "Ge", "Ge", "Ge", "Ge", "Ge", "Ge", "Ge", "Ge", "Y", "Y", "Y", "Y", "In", "In", "Y", "In", "In", "In", "In", "In", "In", "In", "Y", "In", "Y", "In", "Y", "In", "In", "In", "In", "In", "In", "In", "In", "In", "In", "Y", "Y", "Y", "In", "In", "In", "In", "In", "In"], "cartesian_positions_angstrom": [[2.046, 1.972, -15.525], [2.014, 8.015, -15.328], [4.676, 3.932, -15.307], [7.411, 0.037, -15.335], [4.685, 10.066, -15.263], [7.379, 5.953, -15.258], [4.559, 6.808, -13.815], [7.491, 9.214, -13.816], [4.798, 0.993, -13.75], [7.302, 2.972, -13.75], [1.987, 4.991, -13.673], [2.05, 11.028, -13.691], [2.03, 1.998, -12.535], [2.012, 8.024, -12.085], [7.048, 6.713, -12.098], [4.996, 9.32, -12.102], [4.61, 3.896, -12.027], [7.48, 0.076, -12.02], [3.84, 11.935, -10.833], [0.208, 4.11, -10.838], [6.036, 2.005, -10.186], [2.695, 5.968, -10.093], [1.334, 10.093, -10.096], [6.593, 10.052, -9.932], [5.443, 6.003, -9.932], [2.01, 2.0, -9.904], [2.01, 8.03, -8.683], [6.026, 0.068, -8.566], [6.03, 3.952, -8.571], [2.175, 4.082, -8.508], [1.857, 11.971, -8.505], [6.024, 8.03, -8.556], [0.058, 4.045, -7.156], [3.99, 8.139, -7.165], [3.968, 12.012, -7.153], [0.03, 7.921, -7.164], [4.107, 3.994, -7.027], [7.947, 0.025, -7.026], [4.008, 1.963, -5.679], [4.02, 6.091, -5.713], [4.012, 10.06, -5.669], [0.007, 2.056, -5.679], [0.004, 5.998, -5.67], [-0.005, 9.967, -5.712], [6.02, 10.033, -4.257], [6.02, 2.007, -4.257], [6.02, 6.02, -4.257], [2.007, 10.033, -4.257], [2.007, 2.007, -4.257], [2.007, 6.02, -4.257], [6.02, 12.04, -2.838], [6.02, 4.013, -2.838], [6.02, 8.027, -2.838], [2.007, 12.04, -2.838], [2.007, 4.013, -2.838], [2.007, 8.027, -2.838], [0.0, 8.027, -1.419], [0.0, 0.0, -1.419], [0.0, 4.013, -1.419], [4.013, 8.027, -1.419], [4.013, 0.0, -1.419], [4.013, 4.013, -1.419], [0.0, 10.033, 0.0], [0.0, 2.007, 0.0], [0.0, 6.02, 0.0], [4.013, 10.033, 0.0], [4.013, 2.007, 0.0], [4.013, 6.02, 0.0], [2.007, 6.02, 1.419], [2.007, 10.033, 1.419], [2.007, 2.007, 1.419], [6.02, 6.02, 1.419], [6.02, 10.033, 1.419], [6.02, 2.007, 1.419], [2.007, 8.027, 2.838], [2.007, 12.04, 2.838], [2.007, 4.013, 2.838], [6.02, 8.027, 2.838], [6.02, 12.04, 2.838], [6.02, 4.013, 2.838], [4.013, 4.013, 4.257], [4.013, 8.027, 4.257], [4.013, 0.0, 4.257], [8.027, 4.013, 4.257], [8.027, 8.027, 4.257], [8.027, 0.0, 4.257], [4.025, 6.014, 5.74], [4.02, 10.041, 5.701], [4.004, 2.004, 5.61], [8.015, 6.022, 5.726], [8.032, 10.031, 5.735], [8.001, 2.005, 5.612], [1.987, 1.905, 6.953], [5.998, 2.063, 6.986], [2.042, 10.046, 7.178], [1.997, 5.984, 7.181], [6.003, 10.031, 7.174], [6.03, 6.005, 7.224], [6.018, 0.134, 8.469], [1.947, 3.799, 8.449], [1.995, 0.068, 8.574], [5.993, 3.922, 8.591], [2.227, 8.041, 8.628], [6.023, 8.031, 8.688], [4.01, 0.752, 9.876], [3.935, 3.418, 9.952], [0.176, 8.374, 9.989], [0.003, 0.532, 9.928], [7.954, 3.348, 9.991], [4.072, 7.949, 10.369], [1.684, 5.742, 10.656], [6.205, 10.24, 10.949], [2.318, 9.769, 12.132], [4.973, 5.628, 12.179], [2.564, 3.283, 12.476], [4.614, 0.327, 12.461], [7.665, 1.788, 12.475], [7.653, 7.569, 12.495], [4.983, 8.713, 13.792], [2.373, 6.79, 13.765], [7.75, 10.739, 13.835], [7.732, 4.777, 13.811], [2.178, 0.62, 14.003], [5.11, 2.93, 14.032], [5.068, 11.73, 15.418], [2.371, 9.715, 15.423], [2.326, 3.845, 15.565], [5.036, 5.86, 15.458], [7.723, 7.791, 15.587], [7.703, 1.752, 15.613], [2.387, 0.754, 17.061], [5.037, 8.798, 17.055], [7.671, 4.78, 17.078], [5.007, 2.764, 17.107], [7.762, 10.816, 17.028], [2.382, 6.804, 17.05], [2.354, 3.782, 18.739], [5.047, 11.809, 18.577], [7.729, 7.783, 18.745], [7.714, 1.771, 18.731], [2.385, 9.792, 18.656], [5.03, 5.797, 18.68], [7.759, 10.777, 20.26], [2.343, 6.78, 20.305], [5.045, 2.809, 20.32], [2.351, 0.773, 20.279], [5.023, 8.761, 20.292], [7.717, 4.798, 20.306]]}, "structure_relaxed_in_r2scan": {"lattice_angstrom": [[8.027, 0.0, 0.0], [0.0, 12.04, 0.0], [3.004, -2.211, 37.218]], "species": ["Y", "In", "In", "In", "Y", "Y", "In", "In", "In", "In", "In", "In", "In", "Y", "In", "In", "Y", "Y", "Y", "Y", "Ge", "Ge", "Ge", "Ge", "Ge", "Ge", "Ge", "Ge", "Ge", "Ge", "Ge", "Ge", "Ge", "Ge", "Ge", "Ge", "Ge", "Ge", "Ge", "Ge", "Ge", "Ge", "Ge", "Ge", "Ge", "Ge", "Ge", "Ge", "Ge", "Ge", "Ge", "Ge", "Ge", "Ge", "Ge", "Ge", "Ge", "Ge", "Ge", "Ge", "Ge", "Ge", "Ge", "Ge", "Ge", "Ge", "Ge", "Ge", "Ge", "Ge", "Ge", "Ge", "Ge", "Ge", "Ge", "Ge", "Ge", "Ge", "Ge", "Ge", "Ge", "Ge", "Ge", "Ge", "Ge", "Ge", "Ge", "Ge", "Ge", "Ge", "Ge", "Ge", "Ge", "Ge", "Ge", "Ge", "Ge", "Ge", "Ge", "Ge", "Ge", "Ge", "Ge", "Ge", "Ge", "Ge", "Ge", "Ge", "Ge", "Ge", "Y", "Y", "Y", "Y", "In", "In", "Y", "In", "In", "In", "In", "In", "In", "In", "Y", "In", "Y", "In", "Y", "In", "In", "In", "In", "In", "In", "In", "In", "In", "In", "Y", "Y", "Y", "In", "In", "In", "In", "In", "In"], "cartesian_positions_angstrom": [[2.051, 1.978, -15.493], [2.016, 8.018, -15.338], [4.677, 3.948, -15.306], [7.421, 0.032, -15.328], [4.699, 10.05, -15.287], [7.376, 5.974, -15.287], [4.587, 6.821, -13.772], [7.487, 9.212, -13.773], [4.809, 0.982, -13.747], [7.288, 3.006, -13.744], [1.989, 5.004, -13.658], [2.053, 11.036, -13.669], [2.027, 2.009, -12.499], [2.022, 8.026, -12.094], [7.102, 6.658, -12.115], [4.978, 9.392, -12.127], [4.619, 3.882, -12.053], [7.462, 0.118, -12.055], [3.859, 11.994, -10.794], [0.162, 4.046, -10.787], [6.021, 1.999, -10.165], [2.69, 5.992, -10.051], [1.331, 10.051, -10.047], [6.629, 10.056, -9.953], [5.423, 5.991, -9.958], [1.993, 1.991, -9.885], [2.005, 8.02, -8.627], [6.031, 0.041, -8.558], [6.016, 3.966, -8.56], [2.143, 4.087, -8.497], [1.876, 11.951, -8.489], [6.022, 8.022, -8.594], [0.039, 4.042, -7.126], [4.005, 8.117, -7.161], [3.982, 12.005, -7.124], [0.009, 7.93, -7.156], [4.09, 3.992, -7.036], [7.954, 0.016, -7.033], [4.004, 1.97, -5.678], [4.021, 6.078, -5.715], [4.013, 10.038, -5.664], [0.01, 2.04, -5.678], [0.0, 6.009, -5.663], [-0.008, 9.97, -5.714], [6.02, 10.033, -4.257], [6.02, 2.007, -4.257], [6.02, 6.02, -4.257], [2.007, 10.033, -4.257], [2.007, 2.007, -4.257], [2.007, 6.02, -4.257], [6.02, 12.04, -2.838], [6.02, 4.013, -2.838], [6.02, 8.027, -2.838], [2.007, 12.04, -2.838], [2.007, 4.013, -2.838], [2.007, 8.027, -2.838], [0.0, 8.027, -1.419], [0.0, 0.0, -1.419], [0.0, 4.013, -1.419], [4.013, 8.027, -1.419], [4.013, 0.0, -1.419], [4.013, 4.013, -1.419], [0.0, 10.033, 0.0], [0.0, 2.007, 0.0], [0.0, 6.02, 0.0], [4.013, 10.033, 0.0], [4.013, 2.007, 0.0], [4.013, 6.02, 0.0], [2.007, 6.02, 1.419], [2.007, 10.033, 1.419], [2.007, 2.007, 1.419], [6.02, 6.02, 1.419], [6.02, 10.033, 1.419], [6.02, 2.007, 1.419], [2.007, 8.027, 2.838], [2.007, 12.04, 2.838], [2.007, 4.013, 2.838], [6.02, 8.027, 2.838], [6.02, 12.04, 2.838], [6.02, 4.013, 2.838], [4.013, 4.013, 4.257], [4.013, 8.027, 4.257], [4.013, 0.0, 4.257], [8.027, 4.013, 4.257], [8.027, 8.027, 4.257], [8.027, 0.0, 4.257], [4.026, 6.012, 5.727], [4.016, 10.042, 5.697], [4.008, 2.004, 5.602], [8.014, 6.02, 5.715], [8.029, 10.033, 5.732], [8.015, 2.006, 5.618], [2.006, 1.924, 6.969], [6.001, 2.047, 6.977], [2.036, 10.059, 7.173], [1.997, 5.983, 7.152], [5.999, 10.017, 7.165], [6.028, 6.006, 7.199], [6.001, 0.121, 8.456], [2.002, 3.832, 8.452], [2.002, 0.082, 8.579], [6.043, 3.919, 8.55], [2.209, 8.03, 8.607], [5.994, 8.014, 8.683], [4.024, 0.772, 9.894], [4.006, 3.46, 9.963], [0.152, 8.333, 9.988], [-0.023, 0.582, 9.897], [8.011, 3.315, 9.949], [4.043, 7.944, 10.342], [1.675, 5.725, 10.739], [6.222, 10.267, 10.954], [2.355, 9.741, 12.206], [4.938, 5.655, 12.254], [2.554, 3.222, 12.445], [4.656, 0.335, 12.468], [7.67, 1.801, 12.489], [7.651, 7.571, 12.496], [4.997, 8.757, 13.803], [2.386, 6.816, 13.818], [7.742, 10.759, 13.824], [7.705, 4.779, 13.836], [2.188, 0.596, 13.973], [5.11, 2.915, 14.016], [5.035, 11.731, 15.45], [2.352, 9.732, 15.444], [2.336, 3.838, 15.528], [5.044, 5.84, 15.469], [7.72, 7.81, 15.592], [7.697, 1.743, 15.609], [2.382, 0.762, 17.069], [5.015, 8.78, 17.051], [7.675, 4.791, 17.083], [5.012, 2.783, 17.104], [7.753, 10.825, 17.028], [2.372, 6.808, 17.072], [2.348, 3.785, 18.714], [5.028, 11.815, 18.603], [7.724, 7.791, 18.74], [7.718, 1.774, 18.723], [2.368, 9.798, 18.67], [5.023, 5.801, 18.702], [7.754, 10.802, 20.282], [2.351, 6.807, 20.338], [5.036, 2.798, 20.337], [2.355, 0.764, 20.308], [5.021, 8.791, 20.317], [7.711, 4.801, 20.327]]}}], "notes_on_the_results": {"notes": ["at electron barriers under 0.28 eV the Fermi level is inside r²SCAN's own conduction band, whose electrons may hold the barrier up", "the search could add or remove atoms at the chemical potentials given, as if from a reservoir, and the interface energy includes what that gained; had the two crystals been their only source, with pure elements left over, the same cells would give 1.15 J/m², or less if those elements reacted in turn"]}, "run_times": ["structure search with the learned potential PET-MAD, 2 runs (140 to 148 atoms): 608 to 636 s each on 16 vCPUs (AMD EPYC).", "r²SCAN relaxation in our DFT code, 2 runs (140 to 148 atoms): 189 to 381 s each on 16 vCPUs (AMD EPYC).", "r²SCAN single point in our DFT code (140 atoms): 503 s on 60 vCPUs (AMD EPYC).", "r²SCAN single point in our DFT code (148 atoms): 148 s on 60 vCPUs (AMD EPYC)."]}